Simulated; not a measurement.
{"formula": "BaAcGaS4", "space_group": "P2_1/m", "property": "effective masses", "method": {"name": "r²SCAN+rVV10 without spin–orbit coupling or phonons, as the bare bands' conductivity masses, averaged over each edge's carriers at 300 K", "program": "The DFT code and BoltzTraP2 26.3.1", "known_error": "In our tests against HSE06 with spin–orbit coupling, r²SCAN's mean masses were 8% off for the electrons of 12 semiconductors and 13% off for the holes of nine, which were mostly too light."}, "notes": ["A carrier's mass is the harmonic mean over directions.", "The distance to the next band is the least at one k-point, among the states within 0.1 eV of the edge.", "Coordinates of k are in the reciprocal axes of the conventional cell.", "The remaining notes are on the crystal's structure and ground state.", "The gap in r²SCAN+rVV10 is typically 20 to 30% too narrow, by our tests."], "structure": {"cell": {"a": 6.741, "b": 6.71, "c": 8.627, "beta": 108.16}, "sites": [["Ba", "2e", 0.23, 0.25, 0.4314], ["Ga", "2e", 0.7188, 0.25, 0.8036], ["Ac", "2e", 0.2718, 0.25, 0.9457], ["S", "2e", 0.9042, 0.25, 0.0743], ["S", "2e", 0.9152, 0.25, 0.6347], ["S", "4f", 0.4937, 0.5081, 0.755]], "relaxed_in": "r²SCAN+rVV10", "starting_structure": "a calculated one from the Alexandria database"}, "values": {"electron_mass_mₑ": 0.66, "electron_masses_by_direction_mₑ": {"at 12° from c": 0.52, "along b": 0.67, "at 12° from the normal to the bc plane": 0.88}, "electron_density_of_states_mass_mₑ": 0.67, "effective_density_of_conduction_states_at_300_K_per_cm3": 1.4e+19, "conduction_bottom_at": "zone-boundary point k = (0.5, 0, 0)", "distance_to_the_next_conduction_band_eV": 1.13, "hole_mass_mₑ": 0.65, "hole_masses_by_direction_mₑ": {"along b": 0.24, "at 5° from a": 3.0, "at 5° from the normal to the ab plane": 6.1}, "hole_density_of_states_mass_mₑ": 1.4, "effective_density_of_valence_states_at_300_K_per_cm3": 4.4e+19, "valence_top_at": "Γ", "distance_to_the_next_valence_band_eV": 0.26}, "ground_state": {"method": "r²SCAN+rVV10", "program": "dft", "energy_above_hull_meV_per_atom": 0, "magnetic_order": "none"}, "run_times": {"this_property": ["r²SCAN+rVV10 single point with band energies, 6 runs (14 atoms, 24 k-points): from 12 s (bands at 48 k-points) to 78 s (bands at 320 k-points) on 16 vCPUs, summing to 3.8 min.", "BoltzTraP2, band interpolation and Boltzmann transport (14 atoms, 3 bands, 717 irreducible k-points): 22 s on 4 vCPUs (Intel Xeon).", "Together these used 63 vCPU-minutes."]}}